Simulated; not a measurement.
{"formula": "NbVMoRu", "space_group": "F-43m", "property": "optical response and colour of a metal", "method": {"name": "r²SCAN", "program": "dft", "known_error": "In our tests on 21 metals, its reflectance near 633 nm missed the measured one by 4 percentage points in the median, but by 19 to 28 in copper, TiN and AuAl₂, and in an earlier test by 38 in VN."}, "notes": ["The spectrum is that of independent particles, without local fields or spin–orbit coupling. The free electrons' damping isn't calculated, but taken as 0.1 eV. The transitions between bands are smeared by 0.1 eV, and their lifetimes, which would smooth peaks and dips, are left out.", "A reflectance is a flat surface's at normal incidence, and the colour is that of its mirror reflection in daylight. They and ε are means over polarisations. The film is free-standing and has that mean ε, and the sunlight is AM1.5G. The sphere is far smaller than the wavelength, and a value for a range is a mean over photon energy.", "The lowest plasmon is taken as the first energy at which ε₁ rises through zero with an ε₂ under 2, or under 5 if that zero is sharp. The strongest peak of energy loss can lie far higher. Over 8 eV ε₁ often grazes zero, so the plasmon can be many eV wide, and another zero could have counted. Its energy hasn't been tested against measurement."], "values": {"unscreened_plasma_energy_of_free_electrons_eV": 3.45, "lowest_plasmon_eV": 10.89, "interband_onset_eV": null, "reflectance_percent": {"450 nm": 64, "550 nm": 61, "633 nm": 63, "650 nm": 64}, "permittivity_at_633_nm": {"ε1": -1.9, "ε2": 34}, "interband_ε2": {"0.5 eV": 102, "0.75 eV": 73, "1 eV": 67, "1.25 eV": 92, "1.5 eV": 48, "2 eV": 34, "3 eV": 26, "5 eV": 15}, "plasmonic_quality_−ε1/ε2_at_633_nm": 0.06, "colour_CIELAB": {"L*": 83, "a*": 1, "b*": -2, "C*": 2}, "sunlight_absorbed_by_an_opaque_piece_percent": 33, "daylight_through_a_10_nm_film_percent": 12, "absorption_of_a_small_sphere_in_water_um2_per_um3": {"400 to 700 nm": 8.1, "700 to 1350 nm": 2.4}, "mean_interband_ε2_from_800_to_2500_nm": 75}, "structure": {"cell": {"a": 6.213}, "sites": [["Nb", "4a", 0, 0, 0], ["V", "4b", 0.5, 0.5, 0.5], ["Mo", "4c", 0.25, 0.25, 0.25], ["Ru", "4d", 0.75, 0.75, 0.75]], "relaxed_in": "r²SCAN", "starting_structure": "a calculated one from the Alexandria database"}, "ground_state": {"method": "r²SCAN", "program": "dft", "energy_above_hull_meV_per_atom": 39, "magnetic_order": "none"}, "notes_on_the_results": {"notes": ["The mean ε₁ first rises through zero at 0.27 eV, but with an ε₂ of 190 that is too damped to count as a plasmon. The lowest zero that is sharp, or has little loss, is the plasmon at 10.89 eV.", "Up to 8 eV, the mean ε₂ of the transitions between bands has a local peak of 110 at 1.2 eV. It is already over 1 at 0.3 eV, the lowest energy that is looked at, so no onset is given. A clear window, in which it stays under 1 just above the plasmon, is looked for only where the plasmon lies under 5 eV.", "The absorption of a small sphere of it in water has no strong, clear peak between 0.5 and 5 eV, but rises to 30 μm² per μm³ by 5 eV. The sphere's plasmon needs ε₁ near −3.5 and a small ε₂."]}, "run_times": {"this_property": ["r²SCAN single point with independent-particle optics (4 atoms, 1,024 k-points, 68 bands, k·p interpolation between the k-points): 25 s on 4 vCPUs (AMD EPYC)."]}}